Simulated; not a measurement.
{"formula": "SrAg2SnS4", "space_group": "I222", "property": "elastic stiffness", "method": {"name": "r²SCAN, from the stresses under strains of about 1% with the atoms relaxed, at 0 K", "program": "dft", "known_error": "In our tests of r²SCAN on semiconductors and insulators without moments, the bulk modulus was typically 6% from the measured one (167 crystals), and the shear modulus 4%, mostly too high (57)."}, "notes": ["The constants are the independent ones, in Voigt's notation, with x along a and y in the plane of a and b.", "The first three moduli are a polycrystal's, as Hill's means of Reuss's and Voigt's bounds, and they give the sound speeds and the Debye temperature. The hydrostatic bulk modulus is a single crystal's, in the limit of zero pressure. The minimum conductivity is Cahill's estimate of what vibrations alone would carry in the same solid fully disordered, at high temperature, and isn't the crystal's.", "An elastically stable crystal can still have unstable vibrations.", "The values leave out spin–orbit coupling.", "The remaining notes are on the crystal's structure and ground state.", "r²SCAN puts Cu's and Ag's filled d levels too high, so such a compound's gap is typically 0.6 to 1.1 eV too narrow, and can close."], "values": {"bulk_modulus_GPa": 41.7, "shear_modulus_GPa": 15.3, "young_modulus_GPa": 40.8, "poisson_ratio": 0.34, "elastically_stable": true, "elastic_constants_GPa": {"C11": 100, "C12": 37.4, "C13": 32.4, "C22": 46.8, "C23": 29.1, "C33": 53.6, "C44": 14.4, "C55": 16.4, "C66": 15.2}, "density_g_per_cm3": 4.75, "hydrostatic_bulk_modulus_GPa": 39.1, "bulk_modulus_bounds_GPa": [39.1, 44.2], "shear_modulus_bounds_GPa": [14.6, 16.0], "universal_anisotropy_index": 0.62, "bulk_over_shear_modulus": 2.73, "young_moduli_along_x_y_z_GPa": [67.8, 26.1, 34.3], "linear_compressibilities_along_x_y_z_per_TPa": [1.53, 13.8, 10.3], "longitudinal_sound_speed_km_per_s": 3.61, "transverse_sound_speed_km_per_s": 1.79, "mean_sound_speed_km_per_s": 2.01, "debye_temperature_K": 207, "minimum_lattice_thermal_conductivity_W_per_m_K": 0.48}, "structure": {"cell": {"a": 6.9, "b": 7.125, "c": 7.824}, "sites": [["Ag", "4i", 0, 0, 0.3083], ["Sr", "2b", 0.5, 0, 0], ["Sn", "2d", 0, 0.5, 0], ["S", "8k", 0.202, 0.306, 0.8227]], "relaxed_in": "r²SCAN", "starting_structure": "a calculated one, made by putting other elements into a structure from the Materials Project or the Crystallography Open Database and relaxing it with the learned potential PET-OMat"}, "ground_state": {"method": "r²SCAN", "program": "dft", "energy_above_hull_meV_per_atom": 0, "magnetic_order": "none"}, "run_times": {"this_property": ["r²SCAN relaxation in a fixed cell for the elastic constants, 7 runs (8 atoms, 288 k-points): from 11 s (1 step) to 33 s (5 steps) on 16 vCPUs (AMD EPYC), summing to 2.9 min."]}}